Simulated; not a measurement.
{"film": "amorphous In₂O₃", "defect": "an oxygen vacancy", "method": "Plane-wave PAW DFT in VASP 6.6.1, with the potentials In_d, Ga_d_GW, Zn, O and H, at 450 eV, in a periodic amorphous cell of about 72 metal atoms, made self-consistent at the one k-point (¼, ¼, ¼). Each run begins with a rough one in PBEsol, which in a charged cell gives a BRMIX warning, as it starts from neutral atoms. Every run is a single point at a structure that r²SCAN relaxed in our DFT code, in a cell that a learned potential had quenched. A defect's structure is a minimum from a search about one site. It needn't be the lowest there, nor its charge the stable one. The cell has one defect for about 100 O, and a uniform background cancels any charge. Its O are matched to the perfect film's by the least movement, which also names any vacant site, and a distance from the defect is from the nearest of that site and its H. The O K edge is the absorption of X-rays by one O's 1s electron, in the dipole approximation, as the mean of three polarisations. The cell is made self-consistent, without spin, with a whole 1s electron or half of one taken from that O and from the cell, in the meta-GGA r²SCAN or LAK. With that density held, the empty levels are found at four special k-points. A line's energy is its level, plus the cost in total energy of the whole hole in the same functional, plus one constant for each method, which puts crystalline ZnO's highest peak at 537.6 eV, the median of seven published spectra, which span 1.1 eV. Lines are Gaussians, 1 eV wide at half height, and there are no vibrations or excitations of a second electron. Everything is for 528 to 548 eV. The edge is where the cross-section first reaches 0.25 Mb, the mean energy is weighted by it, and a peak is a maximum that stands out by 3% of the highest. An initial-state shift is the depth of r²SCAN's 1s level with no hole, less the mean in the perfect cell. For that, the levels of the half of the atoms that lie furthest from the defect are aligned with the perfect cell's. The O is the hydroxyl's, or at a vacancy the one within 4 Å whose level the vacancy changes most, up or down. It's compared with the O at the same site of the perfect film. A film's spectrum would be the mean over all its O. The initial-state shifts aren't corrected for the charged defect's periodic images or background. In, Ga and Zn count as bonded to O within 2.65, 2.35 and 2.5 Å, and to H within 2.45, 2.2 and 2.25, and H to O within 1.3.", "film's_making": "The film is modelled by 7 cubic, periodic and stoichiometric cells of 180 atoms, with no surface and no hydrogen of their own. A learned potential cooled each from a melt, at 30 K/ps from 1,900 to 700 K, at no pressure. Most compositions were cooled more slowly, but those like this one then tend to crystallise. 5 more of this film's cells were dropped for beginning to crystallise. r²SCAN relaxed the cells to zero pressure, though a cube keeps a shear stress of about 1 GPa, and aged them: it put a vacancy (neutral, and +2) or a proton at each O, or a hydride beside each metal atom, relaxed, undid that and relaxed again, and kept any form that was over 0.04 eV lower with no O–O or metal–metal bond. A wider search can still find lower ones. A sputtered or ALD film isn't made so, and its structure may differ.", "known_errors": "At three sites in r²SCAN with a whole hole, a 3×3×3 mesh in place of the four k-points changed the cross-section by 1% on average, and moved the edge and peaks by at most 0.1 eV, though a faint peak can come or go. No larger cell was tried, and no second code has repeated a spectrum.", "lab_check": "Six measured peaks of crystalline β-Ga₂O₃, In₂O₃ and Mg(OH)₂ were compared with our nearest ones. On the scale that we had fixed beforehand, from the highest peaks of ZnO and MgO, r²SCAN's with a whole hole were 1.0 eV off on average, or 30% of the peaks' spacing, which misses our bar of 15%. That matched different peaks of MgO, so after seeing the spectra we set the scale here on ZnO alone. On it the miss is 0.5 eV (15%) with a whole hole in either functional, which is no fresh test. Half a hole does as well on the oxides, but gives no separate first peak in the hydroxide. The heights weren't checked, and we found no measured spectrum of a film like these or of a defect.", "series": "O K edges: oxygen vacancies in amorphous In₂O₃", "cell": {"name": "cell 5, site 125, from a later search", "atoms_with_no_defect": "In72 O108", "side_Å": 13.43, "film's_density_g/cm³": 6.77}, "charge": "+2", "metals_about_the_vacant_site_in_the_perfect_film": "In3", "atoms_within_4_Å_of_the_defect_or_described_below,_by_their_numbers_in_this_cell,_xyz_in_Å": "the vacant site: 0.00 0.00 0.00; O 149: -1.56 -0.32 -0.60; In 30: -1.16 1.48 0.74; In 61: -0.08 -1.30 -1.64; O 143: 0.93 1.79 0.90; In 8: 2.07 0.06 0.83; O 100: 1.93 -1.15 -0.86; O 115: 1.13 -1.49 2.09; O 168: -1.45 0.37 2.56; O 90: -1.74 2.45 -1.15; In 10: -2.97 -0.87 1.32; O 125: 0.60 2.06 -2.64; O 146: 0.12 -3.32 -0.80; O 157: -1.76 -2.51 1.65; In 59: 0.15 -3.29 1.36; O 142: -3.42 1.08 0.58; O 139: 0.53 -0.73 -3.54; In 49: 0.09 -0.54 3.68; In 39: -3.21 0.97 -1.65", "O": "atom 143", "is": "the most changed O within 4 Å", "neighbours_(and_how_many_O_each_metal_has)": "In at 2.07 Å (5 O), In at 2.12 Å (6 O), In at 2.15 Å (6 O)", "from_the_defect_Å": 2.21, "in_the_perfect_film": "In at 2.10 Å (6 O), In at 2.24 Å (6 O), In at 2.31 Å (6 O), In at 2.31 Å (6 O)", "moved_from_there_Å": 0.68, "initial-state_shift_in_r²SCAN_eV": 0.29, "of_which_the_change_from_the_perfect_film_eV": 0.46, "absorption_in_the_perfect_film": {"cross-section_in_Mb_at_every_0.5_eV_from_528_eV": {"r²SCAN, whole hole": "0.00 0.00 0.00 0.01 0.02 0.06 0.13 0.24 0.41 0.69 0.99 1.14 1.08 0.75 0.51 0.54 0.68 0.73 0.74 0.74 0.72 0.69 0.63 0.57 0.56 0.54 0.49 0.39 0.33 0.30 0.29 0.28 0.29 0.30 0.30 0.29 0.28 0.28 0.30 0.34 0.37", "r²SCAN, half a hole": "0.00 0.00 0.01 0.02 0.06 0.11 0.18 0.27 0.44 0.66 0.94 1.23 1.14 0.79 0.61 0.72 0.85 0.85 0.87 0.89 0.89 0.85 0.79 0.77 0.77 0.73 0.63 0.52 0.44 0.38 0.35 0.33 0.34 0.34 0.33 0.32 0.31 0.32 0.35 0.38 0.42", "LAK, whole hole": "0.00 0.00 0.00 0.01 0.03 0.07 0.14 0.24 0.40 0.68 0.96 1.11 1.07 0.75 0.52 0.55 0.65 0.71 0.71 0.69 0.66 0.64 0.60 0.54 0.53 0.53 0.48 0.40 0.34 0.30 0.29 0.29 0.29 0.30 0.30 0.29 0.28 0.28 0.30 0.34 0.37"}, "peaks_in_eV_(and_Mb)": {"r²SCAN, whole hole": "533.6 (1.15), 537.2 (0.74)", "r²SCAN, half a hole": "533.6 (1.25), 537.6 (0.89)", "LAK, whole hole": "533.7 (1.13), 536.7 (0.71)"}, "edge_eV": {"r²SCAN, whole hole": 531.53, "r²SCAN, half a hole": 531.42, "LAK, whole hole": 531.54}, "mean_energy_eV": {"r²SCAN, whole hole": 538.03, "r²SCAN, half a hole": 538.17, "LAK, whole hole": 538.03}}, "absorption_with_the_defect": {"cross-section_in_Mb_at_every_0.5_eV_from_528_eV": {"r²SCAN, whole hole": "0.00 0.00 0.00 0.00 0.01 0.03 0.11 0.28 0.54 0.84 1.07 1.09 1.03 0.75 0.50 0.56 0.76 0.84 0.79 0.68 0.55 0.46 0.45 0.47 0.45 0.42 0.40 0.34 0.28 0.26 0.26 0.24 0.24 0.27 0.27 0.28 0.32 0.34 0.34 0.37 0.43", "r²SCAN, half a hole": "0.00 0.00 0.00 0.01 0.03 0.08 0.17 0.31 0.49 0.75 0.93 1.19 1.26 0.87 0.67 0.77 0.93 1.00 0.94 0.87 0.73 0.64 0.63 0.62 0.58 0.57 0.51 0.40 0.36 0.34 0.29 0.28 0.29 0.29 0.29 0.31 0.34 0.34 0.36 0.41 0.46", "LAK, whole hole": "0.00 0.00 0.00 0.00 0.01 0.03 0.12 0.30 0.55 0.85 1.06 1.06 1.02 0.79 0.53 0.57 0.76 0.82 0.76 0.62 0.49 0.42 0.42 0.45 0.44 0.40 0.39 0.35 0.28 0.26 0.26 0.24 0.24 0.26 0.27 0.28 0.32 0.33 0.34 0.37 0.43"}, "peaks_in_eV_(and_Mb)": {"r²SCAN, whole hole": "533.2 (1.10), 536.5 (0.84)", "r²SCAN, half a hole": "533.8 (1.30), 536.4 (1.00)", "LAK, whole hole": "533.2 (1.08), 536.4 (0.82), 539.6 (0.45)"}, "edge_eV": {"r²SCAN, whole hole": 531.42, "r²SCAN, half a hole": 531.3, "LAK, whole hole": 531.39}, "mean_energy_eV": {"r²SCAN, whole hole": 537.86, "r²SCAN, half a hole": 537.93, "LAK, whole hole": 537.82}}, "change_from_the_perfect_film_eV": {"edge": {"r²SCAN, whole hole": -0.11, "r²SCAN, half a hole": -0.11, "LAK, whole hole": -0.15}, "mean energy": {"r²SCAN, whole hole": -0.17, "r²SCAN, half a hole": -0.24, "LAK, whole hole": -0.21}}, "run_times": ["r²SCAN ground state, with core levels and field gradients, in VASP, 2 runs (179 to 180 atoms): 654 to 911 s each on 16 vCPUs (AMD EPYC, Intel Xeon).", "r²SCAN single point with a core hole, and its absorption at that density, in VASP, 2 runs (179 to 180 atoms): 2,485 to 2,781 s each on 16 vCPUs (AMD EPYC, Intel Xeon).", "r²SCAN single point with half a core hole, and its absorption at that density, in VASP, 2 runs (179 to 180 atoms): 1,694 to 2,176 s each on 16 vCPUs (AMD EPYC, Intel Xeon).", "LAK single point with a core hole, and its absorption at that density, in VASP, 2 runs (179 to 180 atoms): 2,312 to 2,920 s each on 16 vCPUs (Intel Xeon).", "LAK ground state, with core levels and field gradients, in VASP, 2 runs (179 to 180 atoms): 540 to 859 s each on 16 vCPUs (AMD EPYC, Intel Xeon)."]}